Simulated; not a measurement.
{"formula": "Cs2Rb3ReO6", "space_group": "C2/m", "property": "effective masses", "method": {"name": "r²SCAN without spin–orbit coupling or phonons, as the bare bands' conductivity masses, averaged over each edge's carriers at 300 K", "program": "The DFT code and BoltzTraP2 26.3.1", "known_error": "We have no test on bands as narrow as its holes', whose masses depend strongly on the functional, and whose real carriers often hop as small polarons, while in our tests the electrons' masses of 12 semiconductors were 8% off HSE06's."}, "notes": ["A carrier's mass is the harmonic mean over directions.", "The distance to the next band is the least at one k-point, among the states within 0.1 eV of the edge.", "Spin–orbit coupling on its heavy atoms can change the masses markedly.", "Coordinates of k are in the reciprocal axes of the conventional cell.", "The remaining notes are on the crystal's structure and ground state.", "The gap in r²SCAN is typically 20 to 30% too narrow, by our tests."], "structure": {"cell": {"a": 6.651, "b": 11.599, "c": 6.648, "beta": 111.13}, "sites": [["Cs", "4g", 0, 0.3297, 0], ["Rb", "2a", 0, 0, 0], ["Rb", "4h", 0, 0.1666, 0.5], ["Re", "2d", 0, 0.5, 0.5], ["O", "4i", 0.3296, 0, 0.6767], ["O", "8j", 0.1802, 0.3846, 0.6776]], "relaxed_in": "r²SCAN", "starting_structure": "a calculated one from the Open Quantum Materials Database"}, "values": {"electron_mass_mₑ": 0.95, "electron_masses_by_direction_mₑ": {"at 19° from the normal to the ab plane": 0.77, "along b": 0.93, "at 19° from a": 1.3}, "electron_density_of_states_mass_mₑ": 0.92, "effective_density_of_conduction_states_at_300_K_per_cm3": 2.2e+19, "conduction_bottom_at": "zone-boundary point k = (0, 1, 0)", "distance_to_the_next_conduction_band_eV": 0.38, "hole_mass_mₑ": 8.3, "hole_masses_by_direction_mₑ": {"along [101]": 4.7, "along [10−1]": 10, "along b": 19}, "hole_density_of_states_mass_mₑ": 13, "effective_density_of_valence_states_at_300_K_per_cm3": 1.1e+21, "valence_top_at": "near k = (0.16, 0, 0.29)", "distance_to_the_next_valence_band_eV": 0.01}, "ground_state": {"method": "r²SCAN", "program": "dft", "energy_above_hull_meV_per_atom": 0, "magnetic_order": "none"}, "run_times": {"this_property": ["r²SCAN single point with band energies, 5 runs (12 atoms, 36 k-points): from 8 s (bands at 77 k-points) to 29 s (bands at 320 k-points) on 16 vCPUs (Intel Xeon), summing to 76 s.", "r²SCAN single point with band energies (12 atoms, 36 k-points, bands at 1 k-point): 13 s on 4 vCPUs (Intel Xeon).", "BoltzTraP2, band interpolation and Boltzmann transport (12 atoms, 6 bands, 510 irreducible k-points): 6 s on 4 vCPUs (Intel Xeon).", "Together these used 22 vCPU-minutes."]}}